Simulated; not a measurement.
{"formula": "Mg2RhGe2", "space_group": "P4/mbm", "property": "Bader charges", "method": {"name": "r²SCAN, with Bader's analysis of the density", "program": "our DFT code", "known_error": "In our tests on over 100 crystals, our DFT code's and VASP's mean charges of an element differed by 0.01 e in the median, and by about 0.3 e at most, in perchlorates, where our DFT code's match a calculation with all the electrons."}, "notes": ["A Bader charge is not an oxidation state: in a salt it's usually smaller, and in an alloy it also counts how the atoms share the space.", "Our own script averages the atoms' charges, and gives any maximum of the density on a bond between two like atoms of a non-metal or metalloid to those atoms.", "Electrons between the atoms, as in an electride, count as an atom's unless the density has a maximum there."], "structure": {"cell": {"a": 6.424, "c": 4.134}, "sites": [["Mg", "4g", 0.1755, 0.6755, 0], ["Rh", "2b", 0, 0, 0.5], ["Ge", "4h", 0.3641, 0.8641, 0.5]], "relaxed_in": "r²SCAN", "starting_structure": "a calculated one from the Alexandria database"}, "values": {"mean_charges_e": {"Mg": 1.62, "Rh": -1.03, "Ge": -1.11}, "mean_basin_volumes_Å3": {"Mg": 6.1, "Rh": 24.5, "Ge": 24.3}}, "ground_state": {"method": "r²SCAN", "program": "our DFT code", "energy_above_hull_meV_per_atom": 45, "magnetic_order": "none"}, "notes_on_the_results": {"notes": ["The remaining notes are on the crystal's structure and ground state.", "Another structure of this formula, one from Alexandria in space group C2/m, lies 9 meV per atom below the crystal."]}, "run_times": {"this_property": ["Our DFT code, r²SCAN single point with Bader charges (10 atoms, 504 k-points): 30 s on 4 vCPUs (Intel Xeon)."]}}